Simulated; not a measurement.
{"formula": "Ag2Ga5", "space_group": "R-3m", "property": "electric field gradients and quadrupole couplings", "method": {"name": "r²SCAN", "program": "dft", "known_error": "In our tests on 74 crystals, 83 quadrupole couplings of various elements lay typically 10% from the measured ones, and within 25% four times in five, though small ones can be far off."}, "caution": "Some of these results are doubtful; see the notes after them.", "values": {"sites": null}, "structure": {"cell": {"a": 4.737, "c": 19.309}, "sites": [["Ag", "6c", 0, 0, 0.1406], ["Ga", "3a", 0, 0, 0], ["Ga", "6c", 0, 0, 0.283], ["Ga", "6c", 0, 0, 0.4269]], "relaxed_in": "r²SCAN", "starting_structure": "a calculated one from the Alexandria database"}, "ground_state": {"method": "r²SCAN", "program": "dft", "energy_above_hull_meV_per_atom": 168, "magnetic_order": "none"}, "notes_on_the_results": {"notes": ["The gradients are for atoms at rest. Vzz is the tensor's principal value of largest size, in 10²¹ V/m², and η its asymmetry. C_Q is the size of eQVzz/h, for ⁶⁹Ga, which has spin 3/2 and Q = +171 mb (Stone, IAEA, INDC(NDS)-0833, 2021). A site's number counts its element's sites in the structure's order. None is given as a value, since a gradient at Ga didn't settle.", "At Ga1, Vzz = −3.64 along c (towards a neighbouring Ag) and η = 0, so ⁶⁹Ga has C_Q = 15.1 MHz and its NQR line at 7.53 MHz.", "At Ga2, Vzz = −2.48 along c (along its bonds to Ag and Ga) and η = 0, so ⁶⁹Ga has C_Q = 10.3 MHz and its NQR line at 5.13 MHz.", "The gradient at Ga3 didn't settle, since its Vzz of about −0.52 changes by 0.13 on a coarser mesh of k-points.", "By Löwdin's projections, Ga1's p orbital along the axis of Vzz holds 0.72 electrons, and the two across it 0.57 each on average; Ga2's p orbital along the axis of Vzz holds 0.71 electrons, and the two across it 0.62 each on average. These counts move charge from anions to cations, so they compare only between sites with like neighbours, and to about 0.03 electron. In our tests an imbalance of under 0.2 electron followed the gradient poorly.", "Vzz at other sites: Ag −1.08.", "At another element's site that isn't called unsure, a coarser mesh of k-points may change the gradient by up to a quarter, or by 0.04 × 10²¹ V/m² where it is small.", "The remaining notes are on the crystal's structure and ground state.", "Another structure of this formula, one from Alexandria in space group C2/m, lies 43 meV per atom below the crystal."]}, "run_times": {"this_property": ["r²SCAN single point with electric field gradients (7 atoms, 4,000 k-points): 21 s on 16 vCPUs (Intel Xeon).", "r²SCAN single point with electric field gradients (7 atoms, 1,568 k-points): 35 s on 4 vCPUs (Intel Xeon).", "r²SCAN single point (7 atoms, 864 k-points): 23 s on 4 vCPUs (Intel Xeon).", "Together these used 9.5 vCPU-minutes."]}}